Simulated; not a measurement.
{"formula": "HoBe3As3", "space_group": "R-3", "property": "band gap", "method": {"name": "HSE06, without phonons or spin–orbit coupling", "program": "our DFT code", "known_error": "In our tests on six semiconductors with 4f electrons in the core, HSE06's gap was narrower than the measured one, mostly an edge of absorption, by 0.35 eV on average and by up to 0.6."}, "notes": ["Real 4f levels can lie within the gap, and absorb light below it.", "Coordinates of k are in the reciprocal axes of the conventional cell.", "The remaining notes are on the crystal's structure and ground state.", "Ho is calculated as trivalent, with its 4f electrons held in the core, so their moment and levels are left out. Its PAW file is pslibrary's, regenerated with an added f projector that was set by agreement with VASP."], "structure": {"cell": {"a": 6.609, "c": 19.672}, "sites": [["Ho", "6c", 0, 0, 0.1663], ["Be", "18f", 0.0007, 0.3302, 0.9579], ["As", "18f", 0.001, 0.3294, 0.4096]], "relaxed_in": "r²SCAN", "starting_structure": "a calculated one from the Alexandria database"}, "values": {"band_gap_eV": 0.73, "gap_type": "indirect", "valence_top_at": "Γ", "conduction_bottom_at": "zone-boundary point k = (0.5, 0, 0.5)", "least_direct_gap_eV": 1.51, "least_direct_gap_at": "Γ"}, "ground_state": {"method": "r²SCAN", "program": "our DFT code", "energy_above_hull_meV_per_atom": 0, "band_gap_eV": 0.5, "magnetic_order_without_4f_moments": "none"}, "run_times": {"this_property": ["Our DFT code, HSE06 single point (14 atoms, 4×4×4 k-mesh): 63 s on 16 vCPUs (Intel Xeon)."]}}